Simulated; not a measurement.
{"formula": "CaZrSb2", "space_group": "R-3m", "property": "Bader charges", "method": {"name": "r²SCAN+rVV10, with Bader's analysis of the density", "program": "our DFT code", "known_error": "In our tests on over 100 crystals, our DFT code's and VASP's mean charges of an element differed by 0.01 e in the median, and by about 0.3 e at most, in perchlorates, where our DFT code's match a calculation with all the electrons."}, "notes": ["A Bader charge is not an oxidation state: in a salt it's usually smaller, and in an alloy it also counts how the atoms share the space.", "Our own script averages the atoms' charges, and gives any maximum of the density on a bond between two like atoms of a non-metal or metalloid to those atoms.", "Electrons between the atoms, as in an electride, count as an atom's unless the density has a maximum there.", "The values leave out spin–orbit coupling."], "structure": {"cell": {"a": 4.206, "c": 21.864}, "sites": [["Ca", "3a", 0, 0, 0], ["Zr", "3b", 0, 0, 0.5], ["Sb", "6c", 0, 0, 0.2427]], "relaxed_in": "r²SCAN+rVV10", "starting_structure": "a calculated one from the Alexandria database"}, "values": {"mean_charges_e": {"Ca": 1.39, "Zr": 1.61, "Sb": -1.5}, "mean_basin_volumes_Å3": {"Ca": 14.6, "Zr": 16.3, "Sb": 40.4}}, "ground_state": {"method": "r²SCAN+rVV10", "program": "our DFT code", "energy_above_hull_meV_per_atom": 0, "magnetic_order": "none"}, "run_times": {"this_property": ["Our DFT code, r²SCAN+rVV10 single point with Bader charges (4 atoms, 2,048 k-points): 29 s on 4 vCPUs (AMD EPYC)."]}}